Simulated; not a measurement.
{"material": "amorphous Ge₂₅Te₄₆Se₂₉", "family": "infrared chalcogenide glasses", "design": {"base": "Te", "second": "Se", "second_percent": 29, "third": "Ge", "third_percent": 25, "fourth": null, "fourth_percent": 0}, "nominal_atomic_percent": {"Ge": 25.0, "Se": 29.0, "Te": 46.0}, "method": "One cell of this glass, which learned potentials quenched from the melt and DFT then relaxed. One cell's values scatter about the glass's. The melts were cooled under a load, which was chosen to bring six trial glasses near their measured densities. So fast a quench leaves more disorder than a real glass has, and the composition may really crystallise or unmix. VASP then calculated the cells in r²SCAN+rVV10 at one k-point, without spin. A cell counts as relaxed if no force is over 0.15 eV/Å. A learned potential proposes how the ions follow a strain or a field, and directions in which it slides are pinned. That can leave one cell's modulus a fifth too high. The moduli are Voigt's averages, an upper bound. Neighbours are counted within 0.4 Å of the sum of their covalent radii but not across four-membered rings, and their means are over the atoms. The mean bond length averages each kind of bond's median. The formation energy is from the elements' crystals and molecules, whose runs had their own cutoff and k-meshes, with no correction. The electrons' responses are plain r²SCAN's. The spectrum is of independent electrons on a finer mesh, with the empty bands raised by HSE06's shift. Tauc's line is fitted where α is 100,000 to 400,000 per cm. The index is at 1550 nm, from that spectrum alone. The index leaves out the defects' absorption, below the Tauc gap or under 0.25 eV in r²SCAN. A nearly gapless cell's index can be a fifth from the others'.", "check_against_measurements": {"summary": "Against measurements on chalcogenide films and glasses, this method's mean error, and its root-mean-square error in a change, were: density 3% low and 4% (32 cases, and 1 with no value); Young's modulus 14% low and 20% (32 cases); index 7% high and 11% (18 cases); dielectric constant κ 4% high and 24% (8 cases, and 2 with no value); Tauc gap 22% low and 29% (27 cases). Over amorphous materials of all sorts, they were 1% high and 2% for 50 bond lengths, and 1% high and 13% for 53 coordination numbers. Between like materials the Tauc gap did no better than predicting no change. There were too few cases to judge dielectric constant κ. No formation energy or thermal conductivity was compared.", "properties": {"density": {"bar": "met", "least_change_taken_as_resolved": "10%"}, "Young's modulus": {"bar": "missed, with an error in a change of 20%, against a bar of 13% and 44% for predicting no change", "least_change_taken_as_resolved": "22%"}, "refractive index": {"bar": "missed, with an error in a change of 11%, against a bar of 3.5% and 22% for predicting no change", "least_change_taken_as_resolved": "13%"}, "mean bond length": {"bar": "missed, with an error in a change of 2.7% among films, against a bar of 2% and 22% for predicting no change", "least_change_taken_as_resolved": "4%"}, "mean coordination number": {"bar": "missed, with an error in a change of 13% (15% among films), against a bar of 10% and 69% for predicting no change", "least_change_taken_as_resolved": "17%"}}, "failed": {"Tauc gap, between like materials": "an error in a change of 29%, against a bar of 9% and 24% for predicting no change"}}, "atoms_in_the_cell": {"Ge": 25, "Se": 29, "Te": 46}, "density_g_per_cm3": 4.851, "youngs_modulus_gpa": 18.022, "mean_coordination": 2.52, "mean_bond_length_angstrom": 2.552, "formation_energy_ev_per_atom": -0.035, "refractive_index": 3.553, "tauc_gap_ev": 0.752, "bulk_modulus_gpa": 13.549, "shear_modulus_gpa": 7.049, "hse06_gap_between_levels_at_gamma_ev": 0.534, "failures": ["It gave no response to a field. Its ε∞ was very uneven or far too large, as a level in the gap can make it, and is left out."], "structure_from_the_learned_potential": {"cubic_cell_side_angstrom": 15.008, "positions_angstrom": {"Ge": [[10.041, 2.431, 7.932], [8.794, 6.534, 12.008], [11.948, 2.185, 11.003], [10.021, 6.405, 4.614], [1.306, 3.406, 1.509], [11.784, 8.459, 6.834], [4.898, 12.158, 8.337], [13.94, 3.196, 13.977], [9.516, 9.642, 14.158], [7.855, 14.678, 8.022], [10.152, 11.809, 7.441], [6.528, 9.719, 1.363], [6.527, 13.12, 2.218], [8.46, 4.013, 6.848], [9.06, 14.826, 5.84], [3.254, 8.238, 1.881], [0.299, 8.845, 14.661], [6.703, 7.127, 6.21], [10.555, 11.797, 13.4], [13.871, 12.11, 13.343], [0.455, 9.79, 3.608], [10.493, 4.096, 14.21], [12.091, 4.367, 2.358], [13.214, 10.999, 6.073], [12.217, 8.332, 12.163]], "Se": [[10.954, 6.663, 10.918], [8.773, 5.711, 14.248], [12.414, 12.646, 7.546], [8.896, 4.334, 4.533], [0.851, 11.097, 14.119], [13.988, 9.221, 7.54], [1.247, 3.593, 14.163], [14.784, 11.882, 4.614], [5.542, 7.604, 1.736], [12.196, 12.42, 0.015], [8.686, 12.715, 9.098], [10.25, 3.059, 1.304], [11.744, 6.184, 6.321], [6.092, 11.042, 3.263], [11.451, 8.294, 14.39], [8.863, 9.286, 1.4], [10.069, 2.517, 12.468], [8.58, 1.402, 9.505], [2.41, 7.735, 14.737], [6.477, 10.823, 7.149], [11.66, 9.718, 4.814], [11.962, 3.268, 4.546], [8.37, 8.123, 4.766], [12.597, 5.165, 14.218], [11.727, 3.597, 9.072], [11.018, 6.595, 2.517], [11.09, 0.718, 6.672], [5.308, 13.26, 0.132], [14.12, 2.846, 11.639]], "Te": [[8.875, 13.601, 12.512], [3.827, 6.05, 9.87], [8.164, 1.226, 3.908], [9.056, 13.048, 1.564], [2.972, 0.876, 11.346], [2.744, 10.635, 2.734], [5.674, 1.391, 11.24], [13.16, 1.347, 0.699], [11.909, 14.629, 10.427], [9.43, 12.413, 5.021], [3.006, 13.256, 4.916], [5.712, 10.879, 14.189], [2.976, 2.994, 9.084], [6.363, 3.386, 13.032], [4.301, 8.76, 10.707], [0.099, 14.359, 12.776], [5.275, 14.726, 7.902], [0.514, 0.894, 2.098], [0.639, 4.088, 8.305], [14.552, 0.556, 6.36], [1.973, 9.88, 9.897], [3.814, 3.361, 2.213], [5.432, 12.147, 10.906], [4.282, 1.599, 0.166], [8.332, 6.309, 8.126], [5.132, 5.131, 5.459], [3.006, 13.016, 11.89], [2.298, 0.586, 6.255], [14.706, 7.616, 12.391], [0.809, 7.956, 5.487], [6.035, 3.195, 7.213], [7.054, 4.99, 10.715], [2.611, 14.435, 0.907], [13.804, 8.88, 1.807], [10.055, 9.439, 8.499], [2.383, 6.477, 3.622], [14.73, 5.262, 2.465], [12.221, 10.989, 11.403], [14.494, 3.005, 4.847], [1.277, 6.776, 8.966], [7.798, 8.937, 12.315], [9.18, 0.119, 14.807], [5.746, 14.812, 4.035], [4.87, 8.924, 6.479], [14.615, 14.344, 10.047], [2.54, 11.512, 7.451]]}}, "structure_relaxed_by_dft": {"cubic_cell_side_angstrom": 15.058, "positions_angstrom": {"Ge": [[10.051, 2.478, 7.954], [8.608, 6.473, 12.169], [11.933, 2.263, 11.029], [10.076, 6.403, 4.609], [1.328, 3.541, 1.439], [11.783, 8.484, 6.852], [4.947, 12.154, 8.234], [13.898, 3.284, 13.973], [9.648, 9.656, 14.063], [7.891, 14.709, 8.04], [10.223, 11.839, 7.5], [6.678, 9.745, 1.315], [6.563, 13.18, 2.221], [8.481, 4.06, 6.889], [9.097, 14.86, 5.867], [3.361, 8.295, 1.87], [0.332, 8.916, 14.688], [6.818, 7.17, 6.235], [10.643, 11.86, 13.38], [13.947, 12.256, 13.457], [0.489, 9.852, 3.599], [10.446, 4.154, 14.29], [12.19, 4.404, 2.364], [13.259, 11.045, 6.103], [12.252, 8.337, 11.722]], "Se": [[10.536, 6.308, 10.933], [8.673, 5.714, 14.435], [12.474, 12.727, 7.573], [8.96, 4.324, 4.558], [0.874, 11.189, 14.164], [13.977, 9.24, 7.563], [1.152, 3.726, 14.145], [14.899, 11.916, 4.697], [5.656, 7.632, 1.745], [12.199, 12.5, 0.027], [8.713, 12.735, 9.114], [10.283, 3.117, 1.36], [11.784, 6.204, 6.338], [6.253, 11.044, 3.236], [11.584, 8.338, 14.099], [9.008, 9.303, 1.272], [10.036, 2.587, 12.511], [8.591, 1.413, 9.526], [2.458, 7.808, 14.812], [6.475, 10.921, 6.879], [11.671, 9.781, 4.845], [12.151, 3.319, 4.563], [8.452, 8.15, 4.737], [12.539, 5.248, 14.161], [11.8, 3.602, 9.048], [11.123, 6.607, 2.528], [11.106, 0.796, 6.679], [5.283, 13.285, 0.184], [14.106, 2.937, 11.644]], "Te": [[8.889, 13.708, 12.654], [3.559, 5.794, 10.151], [8.162, 1.224, 3.966], [9.095, 13.212, 1.633], [3.301, 0.529, 12.215], [2.833, 10.663, 2.795], [5.761, 1.338, 11.176], [13.195, 1.335, 0.566], [11.866, 14.733, 10.702], [9.548, 12.448, 5.067], [3.002, 13.321, 4.905], [5.776, 10.926, 14.228], [2.919, 2.768, 9.293], [6.453, 3.231, 13.121], [4.149, 8.527, 10.778], [0.177, 14.498, 12.804], [5.283, 14.753, 8.034], [0.447, 1.052, 2.086], [0.618, 3.802, 8.342], [14.731, 0.783, 6.425], [2.003, 10.008, 9.968], [3.792, 3.549, 2.187], [5.521, 11.921, 10.764], [4.074, 1.712, 15.033], [8.346, 6.346, 8.218], [5.232, 5.211, 5.38], [3.036, 12.771, 11.564], [2.413, 0.577, 6.327], [14.788, 7.575, 12.566], [0.838, 8.004, 5.462], [6.022, 3.273, 7.168], [6.782, 4.992, 10.893], [2.653, 14.596, 1.07], [13.873, 8.976, 1.791], [10.041, 9.462, 8.524], [2.376, 6.523, 3.617], [14.806, 5.412, 2.398], [12.476, 11.342, 11.473], [14.699, 3.208, 4.889], [0.981, 6.386, 9.292], [7.737, 8.967, 12.399], [9.365, 0.206, 14.86], [5.746, 14.843, 4.068], [4.917, 8.905, 6.445], [14.553, 14.424, 10.157], [2.568, 11.471, 7.443]]}}, "run_times": ["melt and quench on a learned NEP in LAMMPS, and an anneal on PET-MAD-S 1.6, 6 runs (100 atoms): 922 to 1,188 s each on 4 vCPUs (AMD EPYC).", "r²SCAN+rVV10 relaxation in VASP, 6 runs (100 atoms): 862 to 1,961 s each on 16 vCPUs (AMD EPYC, Intel Xeon).", "r²SCAN response to a field in VASP, with no result, 3 runs: 113 to 6,733 s each on 16 vCPUs (AMD EPYC, Intel Xeon).", "r²SCAN+rVV10 elastic constants in VASP, 6 runs (100 atoms): 1,119 to 1,627 s each on 16 vCPUs (AMD EPYC).", "HSE06 levels in VASP, 4 runs (100 atoms): 177 to 321 s each on 16 vCPUs (AMD EPYC, Intel Xeon).", "r²SCAN optical spectrum in VASP, 4 runs (100 atoms): 765 to 934 s each on 16 vCPUs (AMD EPYC).", "r²SCAN response to a field in VASP (100 atoms): 4,344 s on 16 vCPUs (AMD EPYC).", "r²SCAN+rVV10 force constants in VASP (100 atoms): 849 s on 16 vCPUs (AMD EPYC)."]}